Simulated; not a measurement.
{"material": "amorphous Ta₅₇Bi₄₃ oxide", "nominal_atomic_percent": {"Bi": 14.01, "O": 67.43, "Ta": 18.57}, "how_its_cells_were_made": "The learned potential PET-MAD-S 1.6 cooled 6 melts of about 98 atoms (starting temperature 4200 to 4500 K) at 92 to 99 K/ps, with its pressure corrected to DFT's, to 45% of their starting temperature, and then to 300 K in a few ps. VASP, in r²SCAN+rVV10 without spin, then relaxed each glass's atoms and volume at 0 K. Springs kept the hot anions from pairing. So fast a quench leaves more disorder than a real glass has, and the composition may really crystallise or unmix.", "cell": "Number 2 of 6. One cell's values scatter about the glass's.", "atoms_in_the_cell": {"Bi": 14, "O": 66, "Ta": 18}, "structure": {"method": "A learned potential's quench, last relaxed in r²SCAN+rVV10 by our DFT code.", "cubic_cell_side_angstrom": 11.232, "positions_angstrom": {"Bi": [[8.75, 1.81, 5.9], [8.17, 5.2, 3.68], [4.69, 10.88, 9.17], [10.28, 7.96, 10.44], [0.82, 6.18, 4.42], [3.69, 10.51, 2.54], [3.3, 3.85, 2.41], [10.06, 4.51, 8.68], [8.44, 8.66, 2.52], [5.96, 9.98, 5.82], [6.06, 2.46, 0.33], [3.02, 7.28, 7.9], [2.39, 5.3, 10.75], [1.93, 1.37, 10.78]], "O": [[0.18, 2.01, 7.03], [4.1, 6.08, 3.29], [10.82, 7.49, 5.56], [7.32, 0.11, 6.75], [6.12, 4.05, 8.61], [8.57, 5.36, 9.96], [0.54, 2.38, 4.39], [10.72, 1.47, 9.59], [8.41, 7.37, 4.23], [6.15, 4.54, 0.44], [4.82, 4.1, 6.61], [5.08, 7.54, 7.59], [1.92, 0.33, 8.83], [7.66, 0.91, 3.77], [1.79, 7.21, 10.09], [8.7, 5.22, 5.78], [8.38, 3.36, 7.53], [4.52, 9.03, 0.93], [8.57, 7.5, 0.66], [5.13, 8.78, 3.39], [1.38, 4.82, 2.05], [2.51, 3.33, 7.6], [10.06, 6.51, 7.9], [6.87, 2.89, 5.46], [0.2, 0.5, 0.69], [9.74, 9.9, 0.52], [2.13, 8.97, 1.94], [10.36, 5.47, 3.31], [2.64, 1.47, 5.57], [8.07, 0.19, 9.58], [0.51, 4.73, 6.0], [8.33, 8.58, 9.25], [6.36, 9.66, 8.31], [2.17, 2.08, 1.91], [3.46, 6.89, 0.74], [3.51, 5.42, 8.9], [4.96, 3.57, 3.95], [4.16, 10.37, 7.11], [6.54, 6.78, 1.87], [4.98, 1.59, 2.11], [2.98, 9.83, 4.62], [6.27, 6.96, 10.24], [8.21, 8.65, 6.74], [6.18, 5.67, 5.31], [5.14, 0.46, 4.68], [2.63, 4.08, 4.55], [8.82, 4.87, 1.29], [3.14, 6.35, 5.9], [1.3, 11.06, 2.98], [2.98, 10.9, 0.17], [10.54, 8.82, 2.78], [10.32, 10.25, 9.16], [10.06, 0.53, 2.88], [10.57, 2.86, 1.81], [4.69, 1.63, 8.11], [0.86, 9.26, 11.14], [9.75, 11.14, 7.0], [11.07, 6.78, 0.93], [3.61, 8.99, 9.53], [7.43, 6.21, 7.6], [9.15, 3.13, 3.98], [0.08, 4.56, 10.71], [7.09, 2.86, 2.29], [8.59, 1.44, 0.59], [4.03, 3.01, 10.39], [1.04, 10.4, 6.71]], "Ta": [[0.52, 1.61, 2.75], [10.83, 5.02, 1.35], [9.65, 0.33, 10.72], [4.85, 7.45, 2.13], [6.68, 7.64, 8.6], [7.52, 5.84, 0.19], [0.16, 0.36, 8.02], [9.19, 7.04, 6.26], [8.41, 10.23, 8.1], [2.74, 8.63, 11.18], [0.37, 9.91, 1.71], [4.36, 5.22, 5.07], [8.83, 1.99, 2.53], [5.95, 1.93, 3.81], [1.49, 3.12, 6.01], [6.86, 4.42, 6.86], [4.29, 3.38, 8.49], [2.68, 10.92, 6.01]]}}, "density": {"method": "The volume that VASP's r²SCAN+rVV10 gave after the learned potential's quench.", "known_error": "It was 4% from the measured density (root mean square) in 45 oxide glasses and dense films.", "g_per_cm3": 8.48}, "thermal_conductivity": {"method": "Calculated by the harmonic theory of Allen and Feldman, in r²SCAN+rVV10 without spin, by our plane-wave PAW DFT code. That relaxed the cell's atoms again at its volume, to 0.003 eV/Å, and found its force constants by perturbation theory, at 500 eV and Γ. They were interpolated to 4×4×4 wavevectors, with the long-ranged forces of the Born charges. A mode's diffusivity sums its couplings to the others by the heat flux, and we gave that sum's delta function a Gaussian's standard deviation of 1 meV, which is four spacings of the lower half of the modes. The modes have Bose–Einstein statistics, and the structure is frozen at every temperature. Anharmonicity, the long free paths of sound waves, any electrons' heat and a film's interfaces are left out.", "known_error": "It usually reads low, and it failed its check on films. For about 55 bulk oxide glasses at room temperature, it gave a median 0.8 of the measured value, and 0.65 to 1.1 for eight in ten. About a quarter of those were measured as diffusivities, which we multiplied by our own heat capacities. For 19 oxide and nitride films the median was 0.8 too, but that range was 0.5 to 1.6, and it predicted the changes between one laboratory's films no better than assuming none. In–Zn and In–Ga–Zn oxides read 0.45 to 0.75, and no oxide of Hf or Zr could be checked. Other temperatures are nearly unchecked, and the cold values can be much lower still, as Si₃N₄'s was at 100 K.", "at_300_k_w_per_m_k": 0.604, "along_x_y_and_z_at_300_k_w_per_m_k": [0.607, 0.554, 0.651], "by_temperature_w_per_m_k": {"100 K": 0.298, "150 K": 0.41, "200 K": 0.496, "250 K": 0.558, "300 K": 0.604, "400 K": 0.661, "500 K": 0.694, "600 K": 0.713}}, "dielectric_response": {"method": "Perturbation theory in r²SCAN+rVV10 by our DFT code, on a shifted 2×2×2 mesh, with the ions' part from the harmonic modes at Γ. One soft mode can dominate that part in a cell.", "known_error": "These weren't themselves checked against measurements. In 356 oxide cells both constants were a median 2% above those of a method in VASP, whose static constant erred by about 25% against measured oxides. That one was 1.6 to 1.8 times too high for five of nine films with much La or Zr, and only 0.4 to 0.6 of the four highest measured constants, those of Nb₂O₅, SrTa₂O₆, LaLuO₃ and a bismuth borate.", "electronic_dielectric_constant": 4.88, "static_dielectric_constant": 29.5, "mean_born_charges_e": {"Bi": 4.42, "O": -2.59, "Ta": 6.06}}, "run_times": ["r²SCAN+rVV10 relaxation, perturbation theory with a field and Allen–Feldman sums in our DFT code (98 atoms): 603 s on 16 vCPUs (AMD EPYC)."]}